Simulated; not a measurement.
{"molecule": "Si(vinyl)F2", "what": "The cross section and rate for the ionisation of difluoro(vinyl)silicon by electrons, with its polarisability, in the gas", "formula": "C2H3F2Si", "ligands": {"vinyl": "vinyl"}, "about": "Each species is calculated as one molecule in vacuum, in its lowest form found. Molecules are chosen to fill series, and some have never been made.", "series": ["The ions of SiF2X, in the gas", "The ions of Si(vinyl)X2, in the gas", "The ions of Si(vinyl)₃₋ₙFₙ, in the gas", "The ions of Si(vinyl)Fₙ, in the gas"], "method": {"structure": "The lowest form found of the neutral, a doublet, from starts that the learned potential OrbMol-v2 proposed. It was relaxed in ωB97X-D3(BJ), in PySCF.", "cross_section": "The binary-encounter-Bethe (BEB) model of Kim and Rudd (Phys. Rev. A 50, 3954), a formula with no fitted constant, on the binding and kinetic energies of Hartree–Fock orbitals from PySCF 2.15.1. Those are in def2-TZVP. The level with the largest share (93%) of the orbital that ωB97X-D3(BJ)'s ion lacks is moved to ωB97M-V's vertical ionisation energy, as is any that lies above that, and the others keep Hartree–Fock's energies, which are often too deep. The rates depend strongly on those levels, so they're rougher than the peak. It's the total over all the ions that a collision gives, but leaves out excitation followed by autoionisation. Orbitals of like energies are listed together. Atoms beyond Ne have that basis uncontracted, and SBKJC core potentials, after Huo and Kim (Chem. Phys. Lett. 319, 576). Ionisation from those cores is left out.", "on_G₀W₀'s_levels": "The same sum, on ωB97X-D3(BJ)'s orbitals in that basis, with their binding energies from PySCF's G₀W₀ (density-fitted, by analytic continuation), and with no level moved. Each estimates a band of the photoelectron spectrum, without spin–orbit coupling, though beyond about 20 eV a real band often breaks up into satellites. Levels that DFT puts deeper than 40 eV only keep DFT's energies, and are marked so. A level's make-up is Löwdin's, in the free atoms' orbitals. Each spin has levels of its own, which only roughly stand for the ion's multiplets.", "dipole_and_polarisability": "ωB97M-V without its VV10 term, in PySCF, with all electrons in x2c-TZVPPall and diffuse functions. The polarisability is the electronic part alone, from the dipole in small static fields."}, "checks_against_measurements": ["On 13 measured peak cross sections of main-group molecules (etchants, CO2 and halides of Si, Ga, Ge and Sn), BEB on Hartree–Fock's levels is off by a mean of 1.54 Å² (20.6%), and it misses the limits that were set beforehand (20% in values, 50% in their differences, and 85% of those with the right sign). Its mean signed error is -9.8%, and its largest is 3.71 Å². Its differences between related molecules are 38% off, and 10 of the 11 that are clearly not zero have the right sign. On those 13, BEB on G₀W₀'s levels is off by 22.7%, and misses the limits too. On 7 more (alcohols, oxides of nitrogen and C2H2), which are too few to judge, the two are off by 12.5% and 20.6%, or 16.1% and 19.5% with a rough value for SiMe4.", "The rates, and the cross sections away from the peak, aren't checked.", "On 240 measured photoelectron bands up to 20 eV, of 50 small closed-shell molecules with no metal (matched in order), G₀W₀ is off by a mean of 0.24 eV (1.6%) and at most 1.0 eV, which passes the limit of 3% that was set beforehand. On 58 measured first bands of closed shells, many with heavy atoms, G₀W₀ is off by a mean of 0.15 eV (1.3%) and at most 0.5 eV, which passes the limit of 3% that was set beforehand. Radicals' aren't checked.", "On 16 measured polarisabilities (of hydrides, halides, three metallocenes and OsO4), ωB97M-V is off by a mean of 0.31 Å³ (3.6%), which passes the limit of 6% that was set beforehand, as do its trends. It had no case like this one, so this counts as unchecked."], "vertical_ionisation_energy_eV": {"ωB97M-V": 8.61, "PBE0-D3(BJ)": 8.82, "r²SCAN-D4": 8.78, "B2GP-PLYP-D3(BJ)": 8.75, "CCSD(T)": 8.79}, "Hartree–Fock_orbitals_[binding_eV,kinetic_eV,electrons]": [[9.8, 27.7, 1, "moved to the ionisation energy"], [11.1, 26.5, 1], [11.4, 27.1, 1], [13.4, 32.7, 1], [14.0, 32.4, 1], [16.3, 39.0, 2], [17.3, 62.3, 2], [17.7, 68.9, 1], [17.7, 74.6, 2], [18.3, 76.5, 2], [18.9, 64.4, 2], [18.9, 75.1, 1], [19.5, 77.9, 2], [21.0, 59.3, 2], [22.4, 40.0, 2], [28.8, 40.4, 2], [43.4, 102.6, 4], [306.1, 435.9, 4], [715.5, 1013.4, 4]], "BEB_cross_section_Å²": {"10 eV": 0.146, "12 eV": 0.429, "15 eV": 1.09, "20 eV": 2.45, "30 eV": 5.22, "50 eV": 7.84, "70 eV": 8.66, "100 eV": 8.74, "200 eV": 7.34, "500 eV": 4.52, "1000 eV": 2.8}, "its_peak": {"eV": 87, "Å²": 8.79}, "BEB_rate_coefficient_for_Maxwellian_electrons_m³_per_s": {"kT = 2 eV": {"value": 2.3e-16, "with_the_methods'_highest_and_lowest_ionisation_energies": [2.1e-16, 2.3e-16]}, "kT = 3 eV": {"value": 1.6e-15, "with_the_methods'_highest_and_lowest_ionisation_energies": [1.5e-15, 1.6e-15]}, "kT = 5 eV": {"value": 9.9e-15, "with_the_methods'_highest_and_lowest_ionisation_energies": [9.6e-15, 9.9e-15]}, "kT = 10 eV": {"value": 5.3e-14, "with_the_methods'_highest_and_lowest_ionisation_energies": [5.2e-14, 5.3e-14]}}, "on_G₀W₀'s_levels": {"G₀W₀_levels_[binding_eV,kinetic_eV,electrons,make-up]": [[9.1, 31.1, 1, "40% Si 3p, 23% Si 3s"], [11.3, 29.8, 2, "91% C 2p"], [12.7, 35.9, 1, "49% C 2p, 24% H 1s"], [13.1, 35.8, 1, "45% C 2p, 26% H 1s"], [15.1, 59.3, 2, "47% F 2p, 36% C 2p"], [15.3, 74.9, 2, "75% F 2p"], [15.7, 82.3, 2, "94% F 2p"], [16.2, 64.2, 3, "65% F 2p, 21% C 2p"], [16.7, 71.6, 1, "85% F 2p"], [17.2, 60.9, 3, "61% F 2p, 23% C 2p"], [17.5, 62.7, 1, "63% F 2p, 21% C 2p"], [19.0, 58.5, 2, "55% F 2p"], [20.2, 37.0, 2, "28% C 2s, 26% C 2p"], [25.0, 41.1, 2, "65% C 2s"], [37.1, 103.8, 3, "87% F 2s"], [37.6, 100.1, 1, "84% F 2s"], [280.2, 435.4, 4, "99% C 1s", "DFT's"], [673.8, 1012.9, 4, "100% F 1s", "DFT's"]], "BEB_cross_section_Å²": {"10 eV": 0.0786, "12 eV": 0.329, "15 eV": 1.01, "20 eV": 2.76, "30 eV": 5.9, "50 eV": 8.76, "70 eV": 9.63, "100 eV": 9.7, "200 eV": 8.12, "500 eV": 4.99, "1000 eV": 3.09}, "its_peak": {"eV": 86, "Å²": 9.76}, "BEB_rate_coefficient_for_Maxwellian_electrons_m³_per_s": {"kT = 2 eV": 1.9e-16, "kT = 3 eV": 1.5e-15, "kT = 5 eV": 1e-14, "kT = 10 eV": 5.9e-14}, "agreement": "Its first level, at 9.07 eV, is 5% above ωB97M-V's vertical ionisation energy. Its peak is 11% above that on Hartree–Fock's levels, and its rate at kT = 3 eV is 5% below theirs."}, "in_ωB97M-V": {"dipole_moment_D": 2.28, "mean_polarisability_Å³": 8.0}, "atoms_in_ωB97X-D3(BJ)_Å": "Si 0.000 0.000 0.000; C 0.983 -1.392 2.203; C -0.113 -0.982 1.566; H 1.977 -1.142 1.845; H 0.929 -1.985 3.112; H -1.094 -1.260 1.943; F -0.939 1.294 0.107; F 1.507 0.525 -0.153", "run_times": ["ωB97X-D3(BJ) relaxations of a neutral species, with its vibrations, and its single points in four functionals and with spin–orbit coupling, and its ions at that structure, its Hartree–Fock orbitals and its dipole in small fields, in PySCF (8 atoms): 504 s on 4 vCPUs (AMD EPYC).", "ωB97X-D3(BJ) single points of a neutral and its cation, with the neutral's Hartree–Fock orbitals and G0W0 levels, in PySCF (8 atoms): 59 s on 4 vCPUs (Intel Xeon)."]}